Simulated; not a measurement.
{"film": "amorphous MgSiO₃", "guest": "Sb", "method": "Plane-wave PAW DFT in our DFT code, at Γ, in fixed periodic cells with one added atom of the guest. Many starts were proposed by a learned potential, and r²SCAN found every structure here, with a cutoff of 330 eV, coarse grids and a held total spin. Energies are single points at those structures, with a free spin and the program's search for lower electronic states, in r²SCAN, r²SCAN+rVV10 and PBEsol at 570 eV, and in HSE06 and DD-PBE0 at 510 eV. (The cutoffs are smooth, and the program's warnings quote their upper ends, 10% higher.) Another method may prefer another site, spin or path than r²SCAN's. DD-PBE0 is PBE0 with 1/ε∞ of exact exchange, here 0.4. A full shell with a wide gap was tested for a magnetic state only in r²SCAN. There is no spin–orbit coupling, and no thermal or zero-point term. A cell's highest filled and lowest empty Kohn–Sham levels are given where they lie at the guest, shifted for its images, which can put them outside the gap.", "cells": "The film is modelled by 5 periodic cells, with no surface, which were chosen from 8 for a low energy and a wide gap. They were quenched from the melt, with springs to keep hot anions from pairing: 5 by the learned potential NEP89, under 1 GPa, at a median of about 9 K/ps. The learned potential PET-MAD-S 1.6 then annealed each briefly and kept whichever of 210 or more local disturbances lowered it, and r²SCAN+rVV10 relaxed it to zero stress. This record uses 2 of them.", "check_against_measurements": "We found no measured energy of solution or charge level to check these against. Ten ions' bonds in silica, two silicate glasses and As₂Se₃ were a mean of 3.7% from those in X-ray absorption, and mostly too long, which missed our mark of 3%. The measured ions have compensating charges nearby, which these lack, and six are in a glass of another composition.", "known_errors": "Cells scatter by a median 0.14 eV, and in 10 trials another seed's first search moved the stablest energy by a mean of 0.15 eV (each about 6% of a typical one), and at worst by 0.65 eV. In cells four times as large, 9 energies at charge +1 moved by a mean of 0.02 eV (about 1%), 16 at +2 by 0.10 eV (2%), and 10 at higher charges by 0.25 eV (5%), and at worst by 0.53 eV. About a tenth of charged sites have a potential that is centred away from the guest, and can be further off. VASP's r²SCAN, at the same structures, differed from 21 energies of solution by a mean of 0.04 eV (1.5%). A search twice as hard found a site over 0.1 eV lower for 16 of 81 charges, and ended that much higher for 3. Real films have rarer and deeper sites, and other defects, than a few small cells do, and their density may differ.", "film_alone": {"atoms_in_a_cell": {"Mg": 22, "O": 66, "Si": 22}, "density_g_per_cm3": 2.81, "r²SCAN_permittivity_at_Γ_as_a_median_of_three_cells": {"static": 7.14, "optical": 2.53}, "gap_at_Γ_eV": {"r²SCAN": 4.49, "r²SCAN+rVV10": 4.39, "PBEsol": 3.8, "HSE06": 5.57, "DD-PBE0": 7.84}}, "definitions": "An energy of solution is that of moving one atom from its own crystal (rhombohedral Sb, relaxed in each semilocal method on a dense mesh), or from the vacuum, to the lowest site found in a cell. Any electrons go to or from the middle of that method's gap. A real contact sets another Fermi level, and each eV higher adds the charge × 1 eV, so a negative energy needn't mean that the metal dissolves. A charge is the whole cell's, and needn't be the guest's oxidation state. Its images are corrected by Kumagai and Oba's scheme. Charges from −1 to +4 were tried. A learned potential relaxed over 100 starts in a cell, in its voids and its bonds, and at each charge r²SCAN relaxed the lowest few and some others. In cell 1 r²SCAN also started from low sites found there for Pt, Ru and Mn. In cell 2 r²SCAN also started from low sites found there for Mo, La and W. The guest replaces no atom, so a slow reaction with the film could end lower. A charge has values only if r²SCAN leaves no loose electron, hole or spin in the film in at least half of the cells, though the film's own bonds may take up or give a pair of electrons. A level under 0 or over the gap lies in a band. Two of the film's atoms count as bonded up to 0.33 Å over their covalent radii's sum, unless both are Si, Ge, B or P and they share two or more N, O or C neighbours. A bond is listed as broken or made only if their distance also changes by over 0.5 Å, and a metal's contacts with metals, Si or Ge aren't listed.", "stablest_charge_at_mid-gap": {"r²SCAN": "+1", "r²SCAN+rVV10": "+2", "PBEsol": "+2", "HSE06": "+2", "DD-PBE0": "+3"}, "its_mean_energy_of_solution_eV": {"from_its_crystal": {"r²SCAN": 2.12, "r²SCAN+rVV10": 1.84, "PBEsol": 1.9}, "from_the_free_atom": {"r²SCAN": -0.42, "r²SCAN+rVV10": -0.95, "PBEsol": -1.2, "HSE06": -0.77, "DD-PBE0": -1.2}}, "references'_moments_μB": {"the_free_atom": 3.0}, "mean_charge_levels_over_the_valence_edge_eV": {"r²SCAN": {"+3/+2": 1.61, "+2/+1": 2.24, "+1/0": 2.29, "0/−1": 3.03}, "r²SCAN+rVV10": {"+3/+2": 1.59, "+2/+1": 2.22, "+1/0": 2.27, "0/−1": 3.01}, "PBEsol": {"+4/+3": -1.49, "+3/+2": 1.5, "+2/+1": 1.91, "+1/0": 2.23, "0/−1": 2.64}, "HSE06": {"+4/+3": -0.55, "+3/+2": 2.54, "+2/+1": 3.06, "+1/0": 3.2, "0/−1": 3.83}, "DD-PBE0": {"+4/+3": 0.67, "+3/+2": 3.97, "+2/+1": 4.38, "+1/0": 4.48, "0/−1": 5.21}}, "methods_agree_on": {"the_stablest_charge": false, "the_sign_from_its_crystal": true, "the_sign_from_the_free_atom": true}, "by_charge": {"−1": {"mean_from_its_crystal_eV": {"r²SCAN": 2.95, "r²SCAN+rVV10": 2.75, "PBEsol": 2.99}, "mean_from_the_free_atom_eV": {"r²SCAN": 0.41, "r²SCAN+rVV10": -0.04, "PBEsol": -0.11, "HSE06": 0.96, "DD-PBE0": 1.17}, "r²SCAN_lowest_sites": {"cell 1": {"from_its_crystal_eV": 2.91, "charge_correction_in_that_eV": 0.25, "film's_bonds_changed": {"broken": {"Mg–O": 5}, "made": {"Mg–O": 3}}, "neighbours_Å": "O 2.23, O 2.62, Mg 2.73, Mg 3.16, Mg 3.20, Mg 3.28", "guest's_Bader_charge_e": -0.76, "cell's_moment_μB": 0, "highest_filled_level": {"over_the_film's_valence_edge_eV": 2.82, "share_on_the_guest": 0.54}, "atoms_within_3.6_Å_of_the_guest_xyz": "O -1.61 -0.32 -1.51; O 2.29 0.85 0.93; Mg -0.77 2.61 0.21; Mg 2.93 -0.07 -0.63; Mg 0.62 -0.18 -3.09; Mg -2.26 -0.44 2.22; Mg 0.71 -1.96 2.53; Si -2.31 1.04 -2.14; O -1.97 2.40 -1.33; O 0.67 2.92 1.61; O -1.35 -2.13 2.34; O 1.40 -0.20 3.22; O 1.34 -3.17 -0.81; Si 2.18 2.37 1.49"}, "cell 2": {"from_its_crystal_eV": 2.99, "charge_correction_in_that_eV": 0.31, "film's_bonds_changed": {"broken": {"Mg–O": 1, "Si–O": 1}, "made": {"Mg–O": 1, "Si–O": 1}}, "neighbours_Å": "O 2.34, O 2.54, Mg 2.89, Mg 2.98, Mg 3.02", "guest's_Bader_charge_e": -0.71, "cell's_moment_μB": 0, "highest_filled_level": {"over_the_film's_valence_edge_eV": 2.78, "share_on_the_guest": 0.55}, "atoms_within_3.6_Å_of_the_guest_xyz": "O -1.54 0.21 1.75; O 1.53 -0.07 -2.03; Mg -1.15 -1.62 -2.10; Mg 1.85 -2.27 0.54; Mg -0.15 3.00 -0.32; Mg -0.84 -1.49 2.57; O -2.01 2.36 -1.08; Si -1.44 1.68 2.43; O 0.56 2.43 -2.23; Si 1.84 1.48 -2.39; O -1.08 2.88 1.42; O 1.08 -1.58 2.92; O -0.80 -3.30 -1.02"}}}, "0": {"mean_from_its_crystal_eV": {"r²SCAN": 2.16, "r²SCAN+rVV10": 1.93, "PBEsol": 2.24}, "mean_from_the_free_atom_eV": {"r²SCAN": -0.38, "r²SCAN+rVV10": -0.86, "PBEsol": -0.86, "HSE06": -0.08, "DD-PBE0": -0.12}, "r²SCAN_lowest_sites": {"cell 1": {"from_its_crystal_eV": 2.21, "film's_bonds_changed": {"broken": {"Mg–O": 1}, "made": {"Mg–O": 2}}, "neighbours_Å": "O 2.25, O 2.42, Mg 2.80, Mg 3.29", "guest's_Bader_charge_e": -0.04, "cell's_moment_μB": 1.0, "guest's_Hirshfeld_moment_μB": 0.62, "highest_filled_level": {"over_the_film's_valence_edge_eV": 2.06, "share_on_the_guest": 0.56}, "lowest_empty_level": {"over_the_film's_valence_edge_eV": 3.35, "share_on_the_guest": 0.54}, "atoms_within_3.6_Å_of_the_guest_xyz": "O -1.37 -0.27 -1.76; O 2.14 0.87 0.71; Mg -0.93 2.64 0.15; O 1.17 -0.21 3.06; Mg 0.56 -2.04 2.52; O 0.52 2.93 1.49; Mg 0.56 -0.25 -3.28; Mg 3.29 -0.10 -0.60; O -1.51 -2.10 2.17; Si -2.31 1.02 -2.26; Si 2.04 2.39 1.35; O -2.08 2.38 -1.41; O 1.09 -3.21 -0.82; O 2.48 -0.25 -2.47"}, "cell 2": {"from_its_crystal_eV": 2.11, "film's_bonds_changed": "none", "neighbours_Å": "O 2.21, Mg 2.85", "guest's_Bader_charge_e": 0.02, "cell's_moment_μB": 1.0, "guest's_Hirshfeld_moment_μB": 0.72, "highest_filled_level": {"over_the_film's_valence_edge_eV": 2.14, "share_on_the_guest": 0.57}, "lowest_empty_level": {"over_the_film's_valence_edge_eV": 3.57, "share_on_the_guest": 0.61}, "atoms_within_3.6_Å_of_the_guest_xyz": "O 1.21 -0.12 1.84; O -0.44 -0.17 -2.74; Mg 0.65 -2.74 -0.41; O -0.83 -1.66 2.32; Si 0.76 -1.54 2.45; O 1.15 1.80 -2.29; O 1.05 -2.36 -2.23; Si -0.16 1.39 -3.17; O 1.44 -2.75 1.54; O -2.14 1.38 2.36; Mg 1.71 1.70 2.54"}}}, "+1": {"mean_from_its_crystal_eV": {"r²SCAN": 2.12, "r²SCAN+rVV10": 1.86, "PBEsol": 1.91}, "mean_from_the_free_atom_eV": {"r²SCAN": -0.42, "r²SCAN+rVV10": -0.93, "PBEsol": -1.19, "HSE06": -0.49, "DD-PBE0": -0.68}, "r²SCAN_lowest_sites": {"cell 1": {"from_its_crystal_eV": 2.05, "charge_correction_in_that_eV": 0.22, "film's_bonds_changed": {"broken": {"Mg–O": 5}, "made": {"Mg–O": 3}}, "neighbours_Å": "O 2.19, O 2.25, O 2.48, Mg 3.29", "guest's_Bader_charge_e": 0.66, "cell's_moment_μB": 0, "highest_filled_level": {"over_the_film's_valence_edge_eV": 1.54, "share_on_the_guest": 0.55}, "lowest_empty_level": {"over_the_film's_valence_edge_eV": 3.23, "share_on_the_guest": 0.53}, "atoms_within_3.6_Å_of_the_guest_xyz": "O -1.72 -0.20 -1.35; O 1.06 -1.80 0.84; O 2.08 1.13 0.74; Mg 2.86 0.27 -0.81; Mg 0.45 -1.78 2.66; Mg 0.51 -0.02 -3.25; Si -2.38 1.17 -2.00; O -1.55 -1.95 2.28; O -2.03 2.51 -1.18; O 1.28 -0.04 3.20; O 0.43 3.13 1.38; O -1.08 -3.10 -1.15; Si 2.17 -2.74 0.13; Mg -2.57 -0.33 2.37; Si 1.97 2.63 1.37"}, "cell 2": {"from_its_crystal_eV": 2.19, "charge_correction_in_that_eV": 0.13, "film's_bonds_changed": {"broken": {"Mg–O": 7}, "made": {"Mg–O": 8}}, "neighbours_Å": "O 2.12, O 2.18, Mg 2.92", "guest's_Bader_charge_e": 0.66, "cell's_moment_μB": 0, "highest_filled_level": {"over_the_film's_valence_edge_eV": 1.7, "share_on_the_guest": 0.58}, "lowest_empty_level": {"over_the_film's_valence_edge_eV": 3.15, "share_on_the_guest": 0.58}, "atoms_within_3.6_Å_of_the_guest_xyz": "O -0.81 -1.07 1.64; O 1.48 -0.11 1.59; Si 0.70 -1.41 2.22; Mg 0.34 -2.83 -0.65; O 0.89 1.78 -2.41; O -0.66 -0.18 -3.06; O 1.15 -2.77 1.41; O 0.92 -2.25 -2.39; Mg 1.65 1.79 2.45; O -2.32 1.50 2.18"}}}, "+2": {"mean_from_its_crystal_eV": {"r²SCAN": 2.13, "r²SCAN+rVV10": 1.84, "PBEsol": 1.9}, "mean_from_the_free_atom_eV": {"r²SCAN": -0.41, "r²SCAN+rVV10": -0.95, "PBEsol": -1.2, "HSE06": -0.77, "DD-PBE0": -1.15}, "r²SCAN_lowest_sites": {"cell 1": {"charge_correction_in_that_eV": 0.87, "film's_bonds_changed": {"broken": {"Mg–O": 2}, "made": {"Mg–O": 1}}, "neighbours_Å": "O 2.06, O 2.09", "guest's_Bader_charge_e": 1.34, "cell's_moment_μB": 1.0, "guest's_Hirshfeld_moment_μB": 0.68, "highest_filled_level": {"over_the_film's_valence_edge_eV": 0.34, "share_on_the_guest": 0.59}, "lowest_empty_level": {"over_the_film's_valence_edge_eV": 1.97, "share_on_the_guest": 0.61}}, "cell 2": {"from_its_crystal_eV": 1.7, "charge_correction_in_that_eV": 0.41, "film's_bonds_changed": {"broken": {"Mg–O": 22, "Si–O": 1}, "made": {"Mg–O": 22, "Si–O": 1}}, "neighbours_Å": "O 1.99, O 2.03, O 2.57", "guest's_Bader_charge_e": 1.4, "cell's_moment_μB": 1.0, "guest's_Hirshfeld_moment_μB": 0.68, "highest_filled_level": {"over_the_film's_valence_edge_eV": 1.34, "share_on_the_guest": 0.6}, "lowest_empty_level": {"over_the_film's_valence_edge_eV": 2.98, "share_on_the_guest": 0.58}}}}, "+3": {"mean_from_its_crystal_eV": {"r²SCAN": 2.77, "r²SCAN+rVV10": 2.44, "PBEsol": 2.3}, "mean_from_the_free_atom_eV": {"r²SCAN": 0.23, "r²SCAN+rVV10": -0.35, "PBEsol": -0.8, "HSE06": -0.52, "DD-PBE0": -1.2}, "r²SCAN_lowest_sites": {"cell 1": {"from_its_crystal_eV": 2.63, "charge_correction_in_that_eV": 1.43, "film's_bonds_changed": {"broken": {"Mg–O": 12}, "made": {"Mg–O": 10}}, "neighbours_Å": "O 2.00, O 2.06, O 2.08, O 2.40", "guest's_Bader_charge_e": 2.03, "cell's_moment_μB": 0, "lowest_empty_level": {"over_the_film's_valence_edge_eV": 3.02, "share_on_the_guest": 0.5}, "atoms_within_3.6_Å_of_the_guest_xyz": "O 0.69 -1.87 0.15; O 0.04 -0.20 -2.06; O -1.91 -0.72 -0.37; O 0.51 -0.48 2.30; O -1.47 1.56 1.99; Si -0.45 1.16 -2.93; Mg -1.48 -1.54 -2.39; Mg 2.37 -1.62 1.56; O -0.15 2.52 -2.16; Si 0.17 -3.18 1.03; Si -1.86 2.71 0.86; O -2.54 2.29 -0.53; Mg -1.10 -1.36 3.02; Si 1.69 0.44 3.03; Si -3.28 -1.12 0.51; O -0.48 3.48 0.49; O 2.91 0.20 2.03"}, "cell 2": {"from_its_crystal_eV": 2.9, "charge_correction_in_that_eV": 2.01, "film's_bonds_changed": {"broken": {"Mg–O": 19}, "made": {"Mg–O": 16}}, "neighbours_Å": "O 2.08, O 2.09, O 2.16, O 2.23, O 2.49", "guest's_Bader_charge_e": 2.01, "cell's_moment_μB": 0, "highest_filled_level": {"over_the_film's_valence_edge_eV": -1.7, "share_on_the_guest": 0.25}}}}, "+4": {"mean_from_its_crystal_eV": {"r²SCAN": 6.32, "r²SCAN+rVV10": 5.94, "PBEsol": 5.69}, "mean_from_the_free_atom_eV": {"r²SCAN+rVV10": 3.15, "PBEsol": 2.59, "HSE06": 2.82, "DD-PBE0": 2.05}, "r²SCAN_lowest_sites": {"cell 1": {"from_its_crystal_eV": 6.1, "charge_correction_in_that_eV": 3.19, "film's_bonds_changed": {"broken": {"Mg–O": 10, "Si–O": 1}, "made": {"Mg–O": 7, "Si–O": 1}}, "neighbours_Å": "O 1.89, O 2.10, O 2.16, O 2.22, O 2.22", "guest's_Bader_charge_e": 2.38, "cell's_moment_μB": 1.0, "guest's_Hirshfeld_moment_μB": 0.35, "highest_filled_level": {"over_the_film's_valence_edge_eV": -1.47, "share_on_the_guest": 0.32}, "lowest_empty_level": {"over_the_film's_valence_edge_eV": -0.37, "share_on_the_guest": 0.33}, "atoms_within_3.6_Å_of_the_guest_xyz": "O -0.81 0.31 1.68; O 1.83 0.98 0.31; O -1.53 -0.79 -1.30; O 1.17 -1.62 0.97; O -1.15 1.65 -0.95; Si -2.05 0.68 -1.96; Mg 0.38 -1.30 2.78; Si 1.95 2.45 1.07; O 0.47 3.00 1.33; Mg 3.34 -0.04 -0.63; Mg -2.66 -0.60 2.10; Si 1.97 -2.84 0.20; Mg -1.02 3.34 0.08; O -1.47 -2.08 2.41; O 2.48 -0.36 -2.50; O 1.01 -3.28 -1.01"}, "cell 2": {"charge_correction_in_that_eV": 3.57, "film's_bonds_changed": {"broken": {"Mg–O": 19}, "made": {"Mg–O": 15}}, "neighbours_Å": "O 2.04, O 2.05, O 2.06, O 2.12, O 2.16", "guest's_Bader_charge_e": 2.42, "cell's_moment_μB": 1.0, "guest's_Hirshfeld_moment_μB": 0.37, "highest_filled_level": {"over_the_film's_valence_edge_eV": -2.26, "share_on_the_guest": 0.25}, "lowest_empty_level": {"over_the_film's_valence_edge_eV": -1.26, "share_on_the_guest": 0.35}, "atoms_within_3.6_Å_of_the_guest_xyz": "O 1.69 -0.87 0.73; O 0.05 -1.01 -1.78; O 1.01 1.66 -0.69; O -0.53 -1.88 0.81; O 0.40 1.22 1.74; Si 1.01 -2.27 1.35; O -1.79 0.14 2.34; O -2.03 2.26 0.65; Mg -0.16 3.10 0.52; Si 0.55 -0.09 -3.10; Mg 2.46 0.70 1.89; Si -0.56 0.99 3.07; Si -2.84 1.05 1.33; O -3.31 -0.04 0.23; Si 2.09 1.84 -1.93; O 2.08 0.37 -2.66; Mg 0.34 -3.09 -1.41"}}}}, "doubts": ["Some of these results are doubtful; see the notes after them."], "notes_on_the_results": {"doubts": ["At charge +1 in cell 2, the film ends 0.36 eV lower in r²SCAN once the guest is taken out again, and that gain isn't counted.", "At charge +3 in cell 2, the film ends 0.68 eV lower in r²SCAN once the guest is taken out again, and that gain isn't counted.", "At charge +4 in cell 2, the program questions the state or energy in PBEsol (unconfirmed_state).", "At charge +4 in cell 2, the film ends 0.68 eV lower in r²SCAN once the guest is taken out again, and that gain isn't counted."]}, "run_times": ["the guest's starting places, by geometry alone, 2 runs: 9 to 13 s each on 4 vCPUs (AMD EPYC 9755).", "relaxations with a learned potential, and not DFT, 24 runs (111 atoms): 6 to 49 s each on one shared H100.", "relaxations at each charge, in r²SCAN at the searches' cutoff, in our DFT code, 2 runs (111 atoms): 198 to 263 s each on one H100.", "relaxations at each charge, in r²SCAN at the searches' cutoff, in our DFT code, 12 runs (111 atoms): 182 to 1,176 s each on 4 vCPUs (AMD EPYC 9755).", "single points in r²SCAN, then r²SCAN+rVV10, then PBEsol, with the search for lower states, in our DFT code, 14 runs (110 to 111 atoms): 44 to 478 s each on 8 vCPUs (AMD EPYC, AMD EPYC 9755).", "single points in HSE06, then DD-PBE0, with the search for lower states, in our DFT code, 2 runs (110 atoms): 12 s each on one H200.", "relaxations of the film with the guest taken out, in r²SCAN at the searches' cutoff, in our DFT code, 5 runs (110 atoms): 188 to 708 s each on 4 vCPUs (AMD EPYC 9755).", "single points in r²SCAN, with the search for lower states, in our DFT code, 5 runs (110 atoms): 98 to 300 s each on 8 vCPUs (AMD EPYC 9755).", "single points in HSE06, then DD-PBE0, with the search for lower states, in our DFT code, 12 runs (111 atoms): 15 to 33 s each on one H100.", "the free atom in r²SCAN, in our DFT code (1 atoms): 38 s on 8 vCPUs (AMD EPYC).", "the free atom in r²SCAN+rVV10, in our DFT code (1 atoms): 64 s on 8 vCPUs (AMD EPYC).", "the free atom in PBEsol, in our DFT code (1 atoms): 25 s on 8 vCPUs (AMD EPYC).", "the free atom in HSE06, in our DFT code (1 atoms): 30 s on 8 vCPUs (AMD EPYC).", "the free atom in DD-PBE0, in our DFT code (1 atoms): 39 s on 8 vCPUs (AMD EPYC 9755).", "the guest's own crystal, relaxed in r²SCAN, in our DFT code (2 atoms): 23 s on 8 vCPUs (AMD EPYC).", "the guest's own crystal, relaxed in r²SCAN+rVV10, in our DFT code (2 atoms): 21 s on 8 vCPUs (AMD EPYC).", "the guest's own crystal, relaxed in PBEsol, in our DFT code (2 atoms): 15 s on 8 vCPUs (AMD EPYC)."]}